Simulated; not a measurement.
{"material": "amorphous Ti₀.₈Be₀.₂O₁.₈ on 4H-SiC", "family": "amorphous insulators on GaN and silicon carbide", "design": {"channel": "4H-SiC", "host": "Ti", "guest": "Be", "share": 0.2, "nitrogen": 0}, "what": "one periodic stack of amorphous Ti₀.₈Be₀.₂O₁.₈ and 4H-SiC(0001), with two interfaces", "formula": "Be7Ti28C120H24O75Si120", "method": "Quenched from the melt with the learned potential PET-MAD, and partly relaxed in r²SCAN with the channel's inner planes held. The barriers use this stack's line-up, HSE06 edges for the channel, and dielectric-dependent PBE0 edges for the vibrating glass. The channel is two mirrored halves, whose backs are capped with hydrogen and face each other across a gap.", "check_against_measurements": {"summary": "Barriers for holes were compared with 18 photoemission values from three groups, mostly of simple oxides on GaN. A change of insulator within one group's values was 0.63 eV off, against 1.03 eV for predicting no change, but among the metal oxides alone it was hardly better than predicting no change. Barriers for electrons failed the same check (1.6 eV off, no better than no change), and oxynitrides, the interface's own dipole and the other properties are unchecked.", "properties": {"barrier for holes": {"bar": "missed, with an error in a change of 0.63 eV, where 0.5 was allowed and predicting no change gives 1.03", "least_change_taken_as_resolved": "0.65 eV"}}, "failed": {"barrier for electrons": "an error in a change of 1.63 eV, against a bar of 0.50 and 1.60 for predicting no change"}}, "known_limit": "Against 12 measured cases on GaN and SiC, ten of this method's conduction edges were within about 0.8 eV, as often high as low. MgO's was about 3 eV too low, and that of an oxide of Al and Ti 1.5 eV too high. So a change in the barrier for electrons between insulators was no better than predicting none.", "caveats": ["By our own rule, a cell is partly crystallised if its cations' strongest Bragg peak is over half a perfect crystal's. Glassy ones have 0.15 to 0.4 of it, and some lie between.", "The hybrid's gaps of these glasses can miss those of real films by about 2 eV either way. Silica's is 9.9 eV against a measured 8.9 (Afanas'ev and Stesmans, 2000), and MgO's barriers on GaN are 2.3 eV for holes and 0.1 for electrons, against a measured 1.2 and 2.8 (Supardan and colleagues, 2019)."], "quench_ps": 14.1, "partly_crystallised": false, "strongest_bragg_peak_of_the_cations": 0.214, "barriers_ev": {"electrons": -0.155, "holes": 1.809}, "r2scan_gap_at_one_k_point_ev": 1.654, "largest_force_left_ev_angstrom": 0.046, "structure_from_learned_potential": {"lattice_angstrom": [[9.228, 5.328, 0.0], [-9.228, 5.328, 0.0], [0.0, 0.0, 44.317]], "sites_fractional": [["Si", 0.0015, 0.5031, 0.6169], ["Si", 0.1663, 0.8368, 0.6194], ["Si", 0.0, 0.0044, 0.6199], ["Si", 0.1657, 0.3365, 0.6183], ["Si", 0.3389, 0.6756, 0.6202], ["Si", 0.3373, 0.18, 0.6205], ["Si", 0.5119, 0.5024, 0.6175], ["Si", 0.6655, 0.8311, 0.6192], ["Si", 0.5044, 0.004, 0.6188], ["Si", 0.6661, 0.3318, 0.6154], ["Si", 0.8374, 0.671, 0.6183], ["Si", 0.8338, 0.1711, 0.6182], ["C", 0.1697, 0.671, 0.6048], ["C", 0.3355, 0.0067, 0.6069], ["C", 0.1676, 0.1699, 0.6051], ["C", 0.3387, 0.5044, 0.6065], ["C", 0.5028, 0.8374, 0.6041], ["C", 0.5012, 0.3346, 0.6024], ["C", 0.6717, 0.6707, 0.6034], ["C", 0.8326, 0.0017, 0.6056], ["C", 0.6683, 0.1668, 0.6028], ["C", 0.8344, 0.5025, 0.6039], ["C", 0.0022, 0.8388, 0.6044], ["C", 0.0011, 0.336, 0.6034], ["Si", 0.1676, 0.6677, 0.5619], ["Si", 0.3336, 0.0015, 0.5627], ["Si", 0.1669, 0.1668, 0.5621], ["Si", 0.3344, 0.501, 0.5625], ["Si", 0.5005, 0.834, 0.5618], ["Si", 0.4994, 0.3331, 0.5609], ["Si", 0.6676, 0.6675, 0.5613], ["Si", 0.8329, 0.9999, 0.5623], ["Si", 0.6667, 0.1659, 0.561], ["Si", 0.8335, 0.5008, 0.5613], ["Si", 0.0004, 0.8346, 0.5619], ["Si", 0.0001, 0.3335, 0.5612], ["C", 0.1667, 0.5, 0.5475], ["C", 0.3333, 0.8333, 0.5475], ["C", 0.1667, 1.0, 0.5475], ["C", 0.3333, 0.3333, 0.5475], ["C", 0.5, 0.6667, 0.5475], ["C", 0.5, 0.1667, 0.5475], ["C", 0.6667, 0.5, 0.5475], ["C", 0.8333, 0.8333, 0.5475], ["C", 0.6667, 1.0, 0.5475], ["C", 0.8333, 0.3333, 0.5475], ["C", 0.0, 0.6667, 0.5475], ["C", 0.0, 0.1667, 0.5475], ["Si", 0.1667, 0.5, 0.5047], ["Si", 0.3333, 0.8333, 0.5047], ["Si", 0.1667, 1.0, 0.5047], ["Si", 0.3333, 0.3333, 0.5047], ["Si", 0.5, 0.6667, 0.5047], ["Si", 0.5, 0.1667, 0.5047], ["Si", 0.6667, 0.5, 0.5047], ["Si", 0.8333, 0.8333, 0.5047], ["Si", 0.6667, 1.0, 0.5047], ["Si", 0.8333, 0.3333, 0.5047], ["Si", 0.0, 0.6667, 0.5047], ["Si", 0.0, 0.1667, 0.5047], ["C", 0.1667, 0.6667, 0.4905], ["C", 0.3333, 0.0, 0.4905], ["C", 0.1667, 0.1667, 0.4905], ["C", 0.3333, 0.5, 0.4905], ["C", 0.5, 0.8333, 0.4905], ["C", 0.5, 0.3333, 0.4905], ["C", 0.6667, 0.6667, 0.4905], ["C", 0.8333, 0.0, 0.4905], ["C", 0.6667, 0.1667, 0.4905], ["C", 0.8333, 0.5, 0.4905], ["C", 0.0, 0.8333, 0.4905], ["C", 0.0, 0.3333, 0.4905], ["Si", 0.1667, 0.6667, 0.4479], ["Si", 0.3333, 0.0, 0.4479], ["Si", 0.1667, 0.1667, 0.4479], ["Si", 0.3333, 0.5, 0.4479], ["Si", 0.5, 0.8333, 0.4479], ["Si", 0.5, 0.3333, 0.4479], ["Si", 0.6667, 0.6667, 0.4479], ["Si", 0.8333, 0.0, 0.4479], ["Si", 0.6667, 0.1667, 0.4479], ["Si", 0.8333, 0.5, 0.4479], ["Si", 0.0, 0.8333, 0.4479], ["Si", 0.0, 0.3333, 0.4479], ["C", 1.0, 0.5, 0.4338], ["C", 0.1667, 0.8333, 0.4338], ["C", 0.0, 0.0, 0.4338], ["C", 0.1667, 0.3333, 0.4338], ["C", 0.3333, 0.6667, 0.4338], ["C", 0.3333, 0.1667, 0.4338], ["C", 0.5, 0.5, 0.4338], ["C", 0.6667, 0.8333, 0.4338], ["C", 0.5, 1.0, 0.4338], ["C", 0.6667, 0.3333, 0.4338], ["C", 0.8333, 0.6667, 0.4338], ["C", 0.8333, 0.1667, 0.4338], ["Si", 1.0, 0.5, 0.3911], ["Si", 0.1667, 0.8333, 0.3911], ["Si", 0.0, 0.0, 0.3911], ["Si", 0.1667, 0.3333, 0.3911], ["Si", 0.3333, 0.6667, 0.3911], ["Si", 0.3333, 0.1667, 0.3911], ["Si", 0.5, 0.5, 0.3911], ["Si", 0.6667, 0.8333, 0.3911], ["Si", 0.5, 1.0, 0.3911], ["Si", 0.6667, 0.3333, 0.3911], ["Si", 0.8333, 0.6667, 0.3911], ["Si", 0.8333, 0.1667, 0.3911], ["C", 0.1667, 0.6667, 0.3769], ["C", 0.3333, 0.0, 0.3769], ["C", 0.1667, 0.1667, 0.3769], ["C", 0.3333, 0.5, 0.3769], ["C", 0.5, 0.8333, 0.3769], ["C", 0.5, 0.3333, 0.3769], ["C", 0.6667, 0.6667, 0.3769], ["C", 0.8333, 0.0, 0.3769], ["C", 0.6667, 0.1667, 0.3769], ["C", 0.8333, 0.5, 0.3769], ["C", 0.0, 0.8333, 0.3769], ["C", 0.0, 0.3333, 0.3769], ["H", 0.1667, 0.6667, 0.3527], ["H", 0.3333, 0.0, 0.3527], ["H", 0.1667, 0.1667, 0.3527], ["H", 0.3333, 0.5, 0.3527], ["H", 0.5, 0.8333, 0.3527], ["H", 0.5, 0.3333, 0.3527], ["H", 0.6667, 0.6667, 0.3527], ["H", 0.8333, 0.0, 0.3527], ["H", 0.6667, 0.1667, 0.3527], ["H", 0.8333, 0.5, 0.3527], ["H", 0.0, 0.8333, 0.3527], ["H", 0.0, 0.3333, 0.3527], ["Si", 0.9976, 0.5001, 0.0018], ["Si", 0.1628, 0.8321, 0.0015], ["Si", 0.9945, 0.9979, 0.0002], ["Si", 0.1653, 0.3313, 0.0008], ["Si", 0.3302, 0.668, 0.9992], ["Si", 0.3279, 0.1636, 0.0005], ["Si", 0.4963, 0.4972, 0.0003], ["Si", 0.6675, 0.8346, 0.9995], ["Si", 0.4944, 0.9944, 0.9984], ["Si", 0.6639, 0.332, 0.0002], ["Si", 0.8261, 0.6611, 0.0001], ["Si", 0.8301, 0.1693, 0.0002], ["C", 0.1646, 0.6662, 0.0145], ["C", 0.3316, 0.9991, 0.0142], ["C", 0.1626, 0.1634, 0.0148], ["C", 0.3313, 0.5011, 0.0136], ["C", 0.4982, 0.8319, 0.0135], ["C", 0.4965, 0.3304, 0.0141], ["C", 0.6623, 0.6647, 0.0142], ["C", 0.8321, 0.0029, 0.0143], ["C", 0.6603, 0.1632, 0.0135], ["C", 0.83, 0.4977, 0.0151], ["C", 0.9943, 0.8302, 0.014], ["C", 0.9992, 0.3333, 0.0144], ["Si", 0.1666, 0.6666, 0.057], ["Si", 0.3337, 0.0002, 0.0568], ["Si", 0.1658, 0.1659, 0.057], ["Si", 0.3334, 0.5008, 0.0566], ["Si", 0.4998, 0.8332, 0.0563], ["Si", 0.4995, 0.3327, 0.0568], ["Si", 0.6658, 0.6663, 0.0567], ["Si", 0.8333, 0.0009, 0.0567], ["Si", 0.665, 0.1655, 0.0564], ["Si", 0.8326, 0.4997, 0.0572], ["Si", 0.9987, 0.8327, 0.0568], ["Si", 0.9999, 0.333, 0.057], ["C", 0.1667, 0.5, 0.0709], ["C", 0.3333, 0.8333, 0.0709], ["C", 0.1667, 1.0, 0.0709], ["C", 0.3333, 0.3333, 0.0709], ["C", 0.5, 0.6667, 0.0709], ["C", 0.5, 0.1667, 0.0709], ["C", 0.6667, 0.5, 0.0709], ["C", 0.8333, 0.8333, 0.0709], ["C", 0.6667, 1.0, 0.0709], ["C", 0.8333, 0.3333, 0.0709], ["C", 0.0, 0.6667, 0.0709], ["C", 0.0, 0.1667, 0.0709], ["Si", 0.1667, 0.5, 0.1136], ["Si", 0.3333, 0.8333, 0.1136], ["Si", 0.1667, 1.0, 0.1136], ["Si", 0.3333, 0.3333, 0.1136], ["Si", 0.5, 0.6667, 0.1136], ["Si", 0.5, 0.1667, 0.1136], ["Si", 0.6667, 0.5, 0.1136], ["Si", 0.8333, 0.8333, 0.1136], ["Si", 0.6667, 1.0, 0.1136], ["Si", 0.8333, 0.3333, 0.1136], ["Si", 0.0, 0.6667, 0.1136], ["Si", 0.0, 0.1667, 0.1136], ["C", 0.1667, 0.6667, 0.1279], ["C", 0.3333, 0.0, 0.1279], ["C", 0.1667, 0.1667, 0.1279], ["C", 0.3333, 0.5, 0.1279], ["C", 0.5, 0.8333, 0.1279], ["C", 0.5, 0.3333, 0.1279], ["C", 0.6667, 0.6667, 0.1279], ["C", 0.8333, 0.0, 0.1279], ["C", 0.6667, 0.1667, 0.1279], ["C", 0.8333, 0.5, 0.1279], ["C", 0.0, 0.8333, 0.1279], ["C", 0.0, 0.3333, 0.1279], ["Si", 0.1667, 0.6667, 0.1705], ["Si", 0.3333, 0.0, 0.1705], ["Si", 0.1667, 0.1667, 0.1705], ["Si", 0.3333, 0.5, 0.1705], ["Si", 0.5, 0.8333, 0.1705], ["Si", 0.5, 0.3333, 0.1705], ["Si", 0.6667, 0.6667, 0.1705], ["Si", 0.8333, 0.0, 0.1705], ["Si", 0.6667, 0.1667, 0.1705], ["Si", 0.8333, 0.5, 0.1705], ["Si", 0.0, 0.8333, 0.1705], ["Si", 0.0, 0.3333, 0.1705], ["C", 1.0, 0.5, 0.1845], ["C", 0.1667, 0.8333, 0.1845], ["C", 0.0, 0.0, 0.1845], ["C", 0.1667, 0.3333, 0.1845], ["C", 0.3333, 0.6667, 0.1845], ["C", 0.3333, 0.1667, 0.1845], ["C", 0.5, 0.5, 0.1845], ["C", 0.6667, 0.8333, 0.1845], ["C", 0.5, 1.0, 0.1845], ["C", 0.6667, 0.3333, 0.1845], ["C", 0.8333, 0.6667, 0.1845], ["C", 0.8333, 0.1667, 0.1845], ["Si", 1.0, 0.5, 0.2273], ["Si", 0.1667, 0.8333, 0.2273], ["Si", 0.0, 0.0, 0.2273], ["Si", 0.1667, 0.3333, 0.2273], ["Si", 0.3333, 0.6667, 0.2273], ["Si", 0.3333, 0.1667, 0.2273], ["Si", 0.5, 0.5, 0.2273], ["Si", 0.6667, 0.8333, 0.2273], ["Si", 0.5, 1.0, 0.2273], ["Si", 0.6667, 0.3333, 0.2273], ["Si", 0.8333, 0.6667, 0.2273], ["Si", 0.8333, 0.1667, 0.2273], ["C", 0.1667, 0.6667, 0.2415], ["C", 0.3333, 0.0, 0.2415], ["C", 0.1667, 0.1667, 0.2415], ["C", 0.3333, 0.5, 0.2415], ["C", 0.5, 0.8333, 0.2415], ["C", 0.5, 0.3333, 0.2415], ["C", 0.6667, 0.6667, 0.2415], ["C", 0.8333, 0.0, 0.2415], ["C", 0.6667, 0.1667, 0.2415], ["C", 0.8333, 0.5, 0.2415], ["C", 0.0, 0.8333, 0.2415], ["C", 0.0, 0.3333, 0.2415], ["H", 0.1667, 0.6667, 0.2656], ["H", 0.3333, 0.0, 0.2656], ["H", 0.1667, 0.1667, 0.2656], ["H", 0.3333, 0.5, 0.2656], ["H", 0.5, 0.8333, 0.2656], ["H", 0.5, 0.3333, 0.2656], ["H", 0.6667, 0.6667, 0.2656], ["H", 0.8333, 0.0, 0.2656], ["H", 0.6667, 0.1667, 0.2656], ["H", 0.8333, 0.5, 0.2656], ["H", 0.0, 0.8333, 0.2656], ["H", 0.0, 0.3333, 0.2656], ["Ti", 0.6618, 0.6069, 0.7484], ["Ti", 0.1612, 0.1177, 0.8715], ["O", 0.4986, 0.7362, 0.7086], ["O", 0.4367, 0.9807, 0.8674], ["O", 0.6894, 0.849, 0.9639], ["O", 0.3901, 0.5088, 0.8039], ["O", 0.4438, 0.7707, 0.9028], ["O", 0.5532, 0.4995, 0.6533], ["O", 0.9869, 0.9877, 0.9629], ["O", 0.262, 0.7692, 0.8286], ["O", 0.4993, 0.337, 0.7926], ["Ti", 0.5789, 0.1513, 0.8538], ["O", 0.6027, 0.3342, 0.8649], ["Ti", 0.7785, 0.13, 0.7448], ["O", 0.9998, 0.8554, 0.9146], ["O", 0.7225, 0.4782, 0.7549], ["Ti", 0.6546, 0.3231, 0.7916], ["O", 0.9888, 0.6097, 0.7091], ["O", 0.977, 0.3326, 0.9129], ["O", 0.2839, 0.5709, 0.8618], ["O", 0.4889, 0.4737, 0.9632], ["O", 0.3855, 0.4553, 0.693], ["Ti", 0.474, 0.6043, 0.8993], ["O", 0.5917, 0.1535, 0.8143], ["O", 0.2852, 0.8007, 0.7092], ["O", 0.2832, 0.4616, 0.9129], ["O", 0.5978, 0.0321, 0.7089], ["Be", 0.8278, 0.9376, 0.9458], ["O", 0.5847, 0.2976, 0.7024], ["O", 0.9867, 0.4543, 0.862], ["Be", 0.533, 0.3411, 0.6702], ["O", 0.4744, 0.9714, 0.9609], ["O", 0.9046, 0.656, 0.8684], ["O", 0.3293, 0.273, 0.8584], ["O", 0.8012, 0.6374, 0.9636], ["O", 0.1495, 0.3298, 0.6554], ["O", 0.2146, 0.5286, 0.7569], ["O", 0.4663, 0.4938, 0.7482], ["O", 0.9868, 0.496, 0.9645], ["Ti", 0.2338, 0.684, 0.7905], ["Be", 0.9648, 0.4584, 0.8269], ["O", 0.8527, 0.677, 0.655], ["O", 0.172, 0.2245, 0.7056], ["Ti", 0.5651, 0.6448, 0.6836], ["O", 0.1511, 0.8285, 0.6562], ["Be", 0.4031, 0.3998, 0.7791], ["O", 0.0003, 0.1277, 0.867], ["O", 0.6504, 0.803, 0.6557], ["O", 0.0173, 0.8872, 0.7089], ["O", 0.943, 0.251, 0.7669], ["Ti", 0.3188, 0.4363, 0.8386], ["Ti", 0.9984, 0.7469, 0.6832], ["O", 0.8343, 0.1922, 0.6551], ["Ti", 0.2751, 0.4156, 0.7284], ["Ti", 0.8502, 0.3558, 0.9423], ["O", 0.1475, 0.6637, 0.9039], ["Ti", 0.1134, 0.3541, 0.7851], ["O", 0.1942, 0.1515, 0.9132], ["O", 0.182, 0.3282, 0.9643], ["O", 0.3563, 0.7029, 0.6564], ["O", 0.6752, 0.2332, 0.7557], ["Ti", 0.1512, 0.6383, 0.7281], ["O", 0.8393, 0.293, 0.7054], ["O", 0.6493, 0.6566, 0.9163], ["Be", 0.6698, 0.3436, 0.7328], ["O", 0.7862, 0.452, 0.9123], ["Ti", 0.0075, 0.0458, 0.6983], ["O", 0.7414, 0.1775, 0.8726], ["Ti", 0.5952, 0.8267, 0.7927], ["O", 0.8191, 0.009, 0.9166], ["O", 0.4235, 0.7765, 0.7778], ["O", 0.3078, 0.1572, 0.9632], ["O", 0.5033, 0.5322, 0.8649], ["O", 0.827, 0.1963, 0.9637], ["Ti", 0.4474, 0.8487, 0.6882], ["O", 0.687, 0.7304, 0.7789], ["O", 0.2342, 0.3004, 0.7644], ["O", 0.1404, 0.9462, 0.8602], ["O", 0.52, 0.0111, 0.6559], ["O", 0.3215, 0.6829, 0.9621], ["Ti", 0.1569, 0.9791, 0.9389], ["O", 0.6776, 0.344, 0.963], ["Ti", 0.6649, 0.1852, 0.6836], ["Ti", 0.1342, 0.5004, 0.8917], ["O", 0.1394, 0.3029, 0.8236], ["O", 0.1428, 0.4675, 0.7059], ["O", 0.354, 0.2299, 0.657], ["O", 0.2653, 0.9287, 0.9143], ["O", 0.7029, 0.9976, 0.7739], ["Ti", 0.9983, 0.3631, 0.6788], ["O", 0.6445, 0.3098, 0.6516], ["O", 0.1699, 0.8422, 0.9647], ["O", 0.8086, 0.4317, 0.8231], ["O", 0.4799, 0.3825, 0.9123], ["O", 0.7039, 0.6593, 0.7085], ["Ti", 0.8113, 0.4647, 0.8678], ["O", 0.0848, 0.5013, 0.8048], ["O", 0.1383, 0.7256, 0.7635], ["O", 0.9994, 0.4967, 0.654], ["Be", 0.4852, 0.3742, 0.8755], ["Ti", 0.311, 0.3246, 0.9372], ["Ti", 0.8785, 0.1499, 0.8918], ["O", 0.9972, 0.0132, 0.6567], ["Ti", 0.3527, 0.8263, 0.9347], ["O", 0.555, 0.8301, 0.8348], ["Ti", 0.076, 0.7961, 0.8867], ["Ti", 0.6664, 0.5162, 0.9355], ["O", 0.8692, 0.0563, 0.7182], ["Ti", 0.4007, 0.8011, 0.8558], ["Be", 0.2703, 0.3063, 0.6757]]}, "structure_after_r2scan": {"lattice_angstrom": [[9.228, 5.328, 0.0], [-9.228, 5.328, 0.0], [0.0, 0.0, 44.317]], "sites_fractional": [["Si", 0.0016, 0.5017, 0.6168], ["Si", 0.1663, 0.8353, 0.6192], ["Si", 0.0006, 0.003, 0.6194], ["Si", 0.1658, 0.3349, 0.6181], ["Si", 0.3386, 0.6744, 0.6198], ["Si", 0.3374, 0.1783, 0.62], ["Si", 0.5117, 0.5011, 0.6173], ["Si", 0.6653, 0.8296, 0.619], ["Si", 0.5044, 0.0028, 0.6185], ["Si", 0.6661, 0.3309, 0.6153], ["Si", 0.8374, 0.6697, 0.6182], ["Si", 0.8336, 0.17, 0.6178], ["C", 0.1695, 0.6697, 0.6047], ["C", 0.3354, 0.0054, 0.6068], ["C", 0.1677, 0.1689, 0.6049], ["C", 0.3385, 0.5032, 0.6065], ["C", 0.5029, 0.8364, 0.604], ["C", 0.5014, 0.3337, 0.6023], ["C", 0.6718, 0.6697, 0.6034], ["C", 0.8327, 0.0006, 0.6057], ["C", 0.6682, 0.1661, 0.6028], ["C", 0.8345, 0.5013, 0.604], ["C", 0.0023, 0.8375, 0.6043], ["C", 0.0013, 0.335, 0.6034], ["Si", 0.1675, 0.6674, 0.5619], ["Si", 0.3335, 0.0013, 0.5626], ["Si", 0.167, 0.1666, 0.562], ["Si", 0.3344, 0.5008, 0.5624], ["Si", 0.5006, 0.8339, 0.5618], ["Si", 0.4995, 0.333, 0.5608], ["Si", 0.6678, 0.6674, 0.5613], ["Si", 0.8327, 0.9997, 0.5622], ["Si", 0.6668, 0.1658, 0.5609], ["Si", 0.8335, 0.5005, 0.5613], ["Si", 0.0003, 0.8343, 0.5618], ["Si", 0.0001, 0.3333, 0.5612], ["C", 0.1667, 0.5, 0.5475], ["C", 0.3333, 0.8333, 0.5475], ["C", 0.1667, 1.0, 0.5475], ["C", 0.3333, 0.3333, 0.5475], ["C", 0.5, 0.6667, 0.5475], ["C", 0.5, 0.1667, 0.5475], ["C", 0.6667, 0.5, 0.5475], ["C", 0.8333, 0.8333, 0.5475], ["C", 0.6667, 1.0, 0.5475], ["C", 0.8333, 0.3333, 0.5475], ["C", 0.0, 0.6667, 0.5475], ["C", 0.0, 0.1667, 0.5475], ["Si", 0.1667, 0.5, 0.5047], ["Si", 0.3333, 0.8333, 0.5047], ["Si", 0.1667, 1.0, 0.5047], ["Si", 0.3333, 0.3333, 0.5047], ["Si", 0.5, 0.6667, 0.5047], ["Si", 0.5, 0.1667, 0.5047], ["Si", 0.6667, 0.5, 0.5047], ["Si", 0.8333, 0.8333, 0.5047], ["Si", 0.6667, 1.0, 0.5047], ["Si", 0.8333, 0.3333, 0.5047], ["Si", 0.0, 0.6667, 0.5047], ["Si", 0.0, 0.1667, 0.5047], ["C", 0.1667, 0.6667, 0.4905], ["C", 0.3333, 0.0, 0.4905], ["C", 0.1667, 0.1667, 0.4905], ["C", 0.3333, 0.5, 0.4905], ["C", 0.5, 0.8333, 0.4905], ["C", 0.5, 0.3333, 0.4905], ["C", 0.6667, 0.6667, 0.4905], ["C", 0.8333, 0.0, 0.4905], ["C", 0.6667, 0.1667, 0.4905], ["C", 0.8333, 0.5, 0.4905], ["C", 0.0, 0.8333, 0.4905], ["C", 0.0, 0.3333, 0.4905], ["Si", 0.1667, 0.6667, 0.4479], ["Si", 0.3333, 0.0, 0.4479], ["Si", 0.1667, 0.1667, 0.4479], ["Si", 0.3333, 0.5, 0.4479], ["Si", 0.5, 0.8333, 0.4479], ["Si", 0.5, 0.3333, 0.4479], ["Si", 0.6667, 0.6667, 0.4479], ["Si", 0.8333, 0.0, 0.4479], ["Si", 0.6667, 0.1667, 0.4479], ["Si", 0.8333, 0.5, 0.4479], ["Si", 0.0, 0.8333, 0.4479], ["Si", 0.0, 0.3333, 0.4479], ["C", 1.0, 0.5, 0.4338], ["C", 0.1667, 0.8333, 0.4338], ["C", 0.0, 0.0, 0.4338], ["C", 0.1667, 0.3333, 0.4338], ["C", 0.3333, 0.6667, 0.4338], ["C", 0.3333, 0.1667, 0.4338], ["C", 0.5, 0.5, 0.4338], ["C", 0.6667, 0.8333, 0.4338], ["C", 0.5, 1.0, 0.4338], ["C", 0.6667, 0.3333, 0.4338], ["C", 0.8333, 0.6667, 0.4338], ["C", 0.8333, 0.1667, 0.4338], ["Si", 1.0, 0.5, 0.3911], ["Si", 0.1667, 0.8333, 0.3911], ["Si", 0.0, 0.0, 0.3911], ["Si", 0.1667, 0.3333, 0.3911], ["Si", 0.3333, 0.6667, 0.3911], ["Si", 0.3333, 0.1667, 0.3911], ["Si", 0.5, 0.5, 0.3911], ["Si", 0.6667, 0.8333, 0.3911], ["Si", 0.5, 1.0, 0.3911], ["Si", 0.6667, 0.3333, 0.3911], ["Si", 0.8333, 0.6667, 0.3911], ["Si", 0.8333, 0.1667, 0.3911], ["C", 0.1667, 0.6667, 0.3769], ["C", 0.3333, 0.0, 0.3769], ["C", 0.1667, 0.1667, 0.3769], ["C", 0.3333, 0.5, 0.3769], ["C", 0.5, 0.8333, 0.3769], ["C", 0.5, 0.3333, 0.3769], ["C", 0.6667, 0.6667, 0.3769], ["C", 0.8333, 0.0, 0.3769], ["C", 0.6667, 0.1667, 0.3769], ["C", 0.8333, 0.5, 0.3769], ["C", 0.0, 0.8333, 0.3769], ["C", 0.0, 0.3333, 0.3769], ["H", 0.1667, 0.6667, 0.3527], ["H", 0.3333, 0.0, 0.3527], ["H", 0.1667, 0.1667, 0.3527], ["H", 0.3333, 0.5, 0.3527], ["H", 0.5, 0.8333, 0.3527], ["H", 0.5, 0.3333, 0.3527], ["H", 0.6667, 0.6667, 0.3527], ["H", 0.8333, 0.0, 0.3527], ["H", 0.6667, 0.1667, 0.3527], ["H", 0.8333, 0.5, 0.3527], ["H", 0.0, 0.8333, 0.3527], ["H", 0.0, 0.3333, 0.3527], ["Si", 0.998, 0.4992, 0.0017], ["Si", 0.1629, 0.8312, 0.0016], ["Si", 0.9952, 0.9968, 0.0002], ["Si", 0.1656, 0.3302, 0.0007], ["Si", 0.3304, 0.6667, 0.9992], ["Si", 0.3283, 0.1626, 0.0006], ["Si", 0.4967, 0.4963, 0.0002], ["Si", 0.6678, 0.8333, 0.9993], ["Si", 0.4948, 0.9931, 0.9983], ["Si", 0.6645, 0.3313, 0.0002], ["Si", 0.8267, 0.6603, 0.0003], ["Si", 0.8303, 0.1682, 0.0001], ["C", 0.1648, 0.6654, 0.0144], ["C", 0.332, 0.9981, 0.0141], ["C", 0.1629, 0.1627, 0.0147], ["C", 0.3316, 0.5001, 0.0135], ["C", 0.4987, 0.8308, 0.0133], ["C", 0.497, 0.3298, 0.0139], ["C", 0.6625, 0.6638, 0.0141], ["C", 0.8322, 0.0019, 0.0141], ["C", 0.6606, 0.1622, 0.0133], ["C", 0.8306, 0.4969, 0.0151], ["C", 0.9946, 0.8293, 0.014], ["C", 0.9996, 0.3324, 0.0142], ["Si", 0.1665, 0.6664, 0.057], ["Si", 0.3338, 0.0001, 0.0567], ["Si", 0.1656, 0.1656, 0.057], ["Si", 0.3334, 0.5007, 0.0565], ["Si", 0.4998, 0.8329, 0.0562], ["Si", 0.4996, 0.3325, 0.0567], ["Si", 0.6656, 0.666, 0.0566], ["Si", 0.8334, 0.0008, 0.0566], ["Si", 0.6649, 0.1652, 0.0564], ["Si", 0.8326, 0.4995, 0.0571], ["Si", 0.9986, 0.8324, 0.0568], ["Si", 1.0, 0.3328, 0.0569], ["C", 0.1667, 0.5, 0.0709], ["C", 0.3333, 0.8333, 0.0709], ["C", 0.1667, 1.0, 0.0709], ["C", 0.3333, 0.3333, 0.0709], ["C", 0.5, 0.6667, 0.0709], ["C", 0.5, 0.1667, 0.0709], ["C", 0.6667, 0.5, 0.0709], ["C", 0.8333, 0.8333, 0.0709], ["C", 0.6667, 1.0, 0.0709], ["C", 0.8333, 0.3333, 0.0709], ["C", 0.0, 0.6667, 0.0709], ["C", 0.0, 0.1667, 0.0709], ["Si", 0.1667, 0.5, 0.1136], ["Si", 0.3333, 0.8333, 0.1136], ["Si", 0.1667, 1.0, 0.1136], ["Si", 0.3333, 0.3333, 0.1136], ["Si", 0.5, 0.6667, 0.1136], ["Si", 0.5, 0.1667, 0.1136], ["Si", 0.6667, 0.5, 0.1136], ["Si", 0.8333, 0.8333, 0.1136], ["Si", 0.6667, 1.0, 0.1136], ["Si", 0.8333, 0.3333, 0.1136], ["Si", 0.0, 0.6667, 0.1136], ["Si", 0.0, 0.1667, 0.1136], ["C", 0.1667, 0.6667, 0.1279], ["C", 0.3333, 0.0, 0.1279], ["C", 0.1667, 0.1667, 0.1279], ["C", 0.3333, 0.5, 0.1279], ["C", 0.5, 0.8333, 0.1279], ["C", 0.5, 0.3333, 0.1279], ["C", 0.6667, 0.6667, 0.1279], ["C", 0.8333, 0.0, 0.1279], ["C", 0.6667, 0.1667, 0.1279], ["C", 0.8333, 0.5, 0.1279], ["C", 0.0, 0.8333, 0.1279], ["C", 0.0, 0.3333, 0.1279], ["Si", 0.1667, 0.6667, 0.1705], ["Si", 0.3333, 0.0, 0.1705], ["Si", 0.1667, 0.1667, 0.1705], ["Si", 0.3333, 0.5, 0.1705], ["Si", 0.5, 0.8333, 0.1705], ["Si", 0.5, 0.3333, 0.1705], ["Si", 0.6667, 0.6667, 0.1705], ["Si", 0.8333, 0.0, 0.1705], ["Si", 0.6667, 0.1667, 0.1705], ["Si", 0.8333, 0.5, 0.1705], ["Si", 0.0, 0.8333, 0.1705], ["Si", 0.0, 0.3333, 0.1705], ["C", 1.0, 0.5, 0.1845], ["C", 0.1667, 0.8333, 0.1845], ["C", 0.0, 0.0, 0.1845], ["C", 0.1667, 0.3333, 0.1845], ["C", 0.3333, 0.6667, 0.1845], ["C", 0.3333, 0.1667, 0.1845], ["C", 0.5, 0.5, 0.1845], ["C", 0.6667, 0.8333, 0.1845], ["C", 0.5, 1.0, 0.1845], ["C", 0.6667, 0.3333, 0.1845], ["C", 0.8333, 0.6667, 0.1845], ["C", 0.8333, 0.1667, 0.1845], ["Si", 1.0, 0.5, 0.2273], ["Si", 0.1667, 0.8333, 0.2273], ["Si", 0.0, 0.0, 0.2273], ["Si", 0.1667, 0.3333, 0.2273], ["Si", 0.3333, 0.6667, 0.2273], ["Si", 0.3333, 0.1667, 0.2273], ["Si", 0.5, 0.5, 0.2273], ["Si", 0.6667, 0.8333, 0.2273], ["Si", 0.5, 1.0, 0.2273], ["Si", 0.6667, 0.3333, 0.2273], ["Si", 0.8333, 0.6667, 0.2273], ["Si", 0.8333, 0.1667, 0.2273], ["C", 0.1667, 0.6667, 0.2415], ["C", 0.3333, 0.0, 0.2415], ["C", 0.1667, 0.1667, 0.2415], ["C", 0.3333, 0.5, 0.2415], ["C", 0.5, 0.8333, 0.2415], ["C", 0.5, 0.3333, 0.2415], ["C", 0.6667, 0.6667, 0.2415], ["C", 0.8333, 0.0, 0.2415], ["C", 0.6667, 0.1667, 0.2415], ["C", 0.8333, 0.5, 0.2415], ["C", 0.0, 0.8333, 0.2415], ["C", 0.0, 0.3333, 0.2415], ["H", 0.1667, 0.6667, 0.2656], ["H", 0.3333, 0.0, 0.2656], ["H", 0.1667, 0.1667, 0.2656], ["H", 0.3333, 0.5, 0.2656], ["H", 0.5, 0.8333, 0.2656], ["H", 0.5, 0.3333, 0.2656], ["H", 0.6667, 0.6667, 0.2656], ["H", 0.8333, 0.0, 0.2656], ["H", 0.6667, 0.1667, 0.2656], ["H", 0.8333, 0.5, 0.2656], ["H", 0.0, 0.8333, 0.2656], ["H", 0.0, 0.3333, 0.2656], ["Ti", 0.667, 0.6018, 0.7485], ["Ti", 0.1655, 0.1156, 0.8719], ["O", 0.5002, 0.7305, 0.708], ["O", 0.4403, 0.9749, 0.8665], ["O", 0.6901, 0.8458, 0.9636], ["O", 0.3908, 0.5042, 0.8035], ["O", 0.444, 0.7633, 0.9028], ["O", 0.5545, 0.4973, 0.6531], ["O", 0.9885, 0.9854, 0.9628], ["O", 0.2712, 0.7635, 0.8269], ["O", 0.5065, 0.3377, 0.7926], ["Ti", 0.5814, 0.1476, 0.8535], ["O", 0.6061, 0.3321, 0.8646], ["Ti", 0.7809, 0.1257, 0.7433], ["O", 0.0023, 0.8552, 0.9143], ["O", 0.7278, 0.4727, 0.7543], ["Ti", 0.6595, 0.3195, 0.7911], ["O", 0.9948, 0.6086, 0.7086], ["O", 0.9775, 0.3303, 0.9126], ["O", 0.281, 0.564, 0.8607], ["O", 0.4895, 0.4731, 0.9629], ["O", 0.3881, 0.4519, 0.6927], ["Ti", 0.4819, 0.6002, 0.8999], ["O", 0.5964, 0.1494, 0.814], ["O", 0.2895, 0.7983, 0.7086], ["O", 0.2856, 0.4575, 0.9124], ["O", 0.6038, 0.0285, 0.7085], ["Be", 0.8301, 0.9327, 0.9459], ["O", 0.5838, 0.2918, 0.7023], ["O", 0.9886, 0.4508, 0.8614], ["Be", 0.5313, 0.3356, 0.67], ["O", 0.476, 0.9695, 0.9607], ["O", 0.9076, 0.6531, 0.8682], ["O", 0.3338, 0.2696, 0.8586], ["O", 0.8039, 0.6367, 0.9637], ["O", 0.1492, 0.3262, 0.6553], ["O", 0.2204, 0.5209, 0.7561], ["O", 0.472, 0.4899, 0.7478], ["O", 0.9882, 0.4947, 0.9643], ["Ti", 0.2448, 0.6741, 0.7892], ["Be", 0.97, 0.4571, 0.8262], ["O", 0.8524, 0.676, 0.6551], ["O", 0.1767, 0.2208, 0.7053], ["Ti", 0.571, 0.6417, 0.6833], ["O", 0.1515, 0.8264, 0.6561], ["Be", 0.4078, 0.3966, 0.7787], ["O", 0.0078, 0.1324, 0.8675], ["O", 0.6483, 0.7998, 0.6557], ["O", 0.0189, 0.8842, 0.7091], ["O", 0.9488, 0.2467, 0.765], ["Ti", 0.3195, 0.4304, 0.8382], ["Ti", 0.9997, 0.7452, 0.6827], ["O", 0.8333, 0.1911, 0.655], ["Ti", 0.279, 0.4096, 0.7279], ["Ti", 0.8522, 0.3541, 0.9424], ["O", 0.1493, 0.66, 0.9033], ["Ti", 0.117, 0.3456, 0.7845], ["O", 0.2003, 0.1507, 0.9133], ["O", 0.1826, 0.3266, 0.9641], ["O", 0.3549, 0.702, 0.6561], ["O", 0.676, 0.2266, 0.7554], ["Ti", 0.1565, 0.6345, 0.7269], ["O", 0.8395, 0.2913, 0.7053], ["O", 0.6597, 0.656, 0.9157], ["Be", 0.6698, 0.3366, 0.7324], ["O", 0.7882, 0.4495, 0.9121], ["Ti", 0.0124, 0.0427, 0.6975], ["O", 0.7442, 0.1736, 0.8721], ["Ti", 0.6043, 0.824, 0.7922], ["O", 0.8233, 0.0053, 0.9165], ["O", 0.4345, 0.7662, 0.7756], ["O", 0.3103, 0.1561, 0.9631], ["O", 0.5046, 0.5292, 0.8649], ["O", 0.8278, 0.1944, 0.9635], ["Ti", 0.4513, 0.8446, 0.6874], ["O", 0.6947, 0.7261, 0.7792], ["O", 0.2414, 0.2953, 0.764], ["O", 0.1437, 0.9435, 0.8602], ["O", 0.5212, 0.0095, 0.6558], ["O", 0.3221, 0.6795, 0.962], ["Ti", 0.1593, 0.9767, 0.939], ["O", 0.6789, 0.343, 0.9628], ["Ti", 0.6654, 0.1816, 0.6829], ["Ti", 0.1373, 0.4971, 0.8914], ["O", 0.1446, 0.292, 0.8228], ["O", 0.1454, 0.462, 0.7054], ["O", 0.3544, 0.2279, 0.6566], ["O", 0.2674, 0.9253, 0.9142], ["O", 0.7097, 0.9932, 0.7726], ["Ti", 0.9981, 0.3597, 0.6785], ["O", 0.6443, 0.3078, 0.6515], ["O", 0.169, 0.8403, 0.9647], ["O", 0.8137, 0.4292, 0.8222], ["O", 0.4851, 0.3846, 0.9121], ["O", 0.7088, 0.6562, 0.7089], ["Ti", 0.8152, 0.4624, 0.8673], ["O", 0.09, 0.4931, 0.8043], ["O", 0.1498, 0.7201, 0.7632], ["O", 0.0004, 0.4943, 0.6541], ["Be", 0.4888, 0.3717, 0.8755], ["Ti", 0.3138, 0.3234, 0.9378], ["Ti", 0.8813, 0.1475, 0.892], ["O", 0.0001, 0.0101, 0.6564], ["Ti", 0.3567, 0.8232, 0.9348], ["O", 0.562, 0.826, 0.8342], ["Ti", 0.0791, 0.7946, 0.8868], ["Ti", 0.671, 0.513, 0.9358], ["O", 0.8726, 0.0564, 0.7161], ["Ti", 0.4059, 0.7956, 0.8547], ["Be", 0.2709, 0.3033, 0.6751]]}, "definitions": "The barrier for holes is the channel's valence edge less the insulator's, and that for electrons is the insulator's conduction edge less the channel's. By our own rule, the glass's valence edge passes over one filled level for every 20 anions, which in oxides usually puts it 0.2 to 0.7 eV under the highest, and with nitrogen can put it further. Its conduction edge passes over up to as many empty levels that are spread over fewer than ten atoms.", "run_times": ["r²SCAN and HSE06 on the channel's crystal (8 atoms): 8 s on 16 vCPUs (Intel Xeon).", "melt, quench and vibrations of the glass with PET-MAD, 6 runs (112 atoms): 3,502 to 3,728 s each on 4 vCPUs (AMD EPYC).", "r²SCAN relaxation of the glass in the DFT code, 6 runs (112 atoms): 191 to 747 s each on 16 vCPUs (AMD EPYC).", "levels of the glass in the DFT code, once with HSE06 and twice with dielectric-dependent PBE0, 6 runs (112 atoms): 295 to 376 s each on 16 vCPUs (AMD EPYC).", "melt and quench of the insulator on the channel with PET-MAD, 10 runs (278 atoms): 843 to 2,107 s each on 16 vCPUs (AMD EPYC, Intel Xeon).", "r²SCAN relaxation of the stack in the DFT code, 10 runs (374 atoms): 206 to 611 s each on 16 vCPUs (AMD EPYC, Intel Xeon)."]}